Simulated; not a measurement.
{"formula": "AgGaO2", "space_group": "R-3m", "property": "large polarons", "method": {"name": "r²SCAN, by Fröhlich's model and Feynman's solution of it, from the band masses, the Born charges and the vibrations at Γ", "program": "dft", "known_error": "In our tests on six simple semiconductors and halides, the electrons' coupling lay within 20% of the value that follows from measurements in five (listed by Devreese, arXiv:cond-mat/0004497) and was half of it in CuCl (whose measured phonon we took from memory), and holes, edges of d or f bands and compounds of Pb, Bi or Po weren't tested."}, "notes": ["Masses are in electron masses, at the polar phonons' energy from each band edge, and α is the Fröhlich coupling. The model leaves out short-range forces, which can trap a carrier whatever its α.", "Here k is in the reciprocal vectors of the cell that is given.", "The remaining notes are on the crystal's structure and ground state.", "r²SCAN puts Cu's and Ag's filled d levels too high, so such a compound's gap is typically 0.8 to 1.5 eV too narrow, and can close."], "caution": "Some of these results are doubtful; see the notes after them.", "values": {"electron_frohlich_coupling": 0.766, "electron_polaron_binding_meV": 49, "electron_polaron_mass_m_e": 0.41, "hole_frohlich_coupling": null, "hole_polaron_binding_meV": null, "hole_polaron_mass_m_e": null, "mean_longitudinal_polar_phonon_meV": 64}, "structure": {"cell": {"a": 2.984, "c": 18.626}, "sites": [["Ag", "3a", 0, 0, 0], ["Ga", "3b", 0, 0, 0.5], ["O", "6c", 0, 0, 0.1128]], "relaxed_in": "r²SCAN", "starting_structure": "a calculated one from the Open Quantum Materials Database"}, "ground_state": {"method": "r²SCAN", "program": "dft", "energy_above_hull_meV_per_atom": 0, "magnetic_order": "none"}, "notes_on_the_results": {"notes": ["ε∞ is 5.57 and ε₀ is 10.6, and 1/ε∞ − 1/ε₀, as a mean over directions, is 0.0846. The longitudinal polar modes that screen most lie between 54 and 83 meV.", "Electrons, at Γ: the conductivity mass is 0.35, and α uses ⟨√m⟩² = 0.37. Summed over the polar modes, α is 0.77, and with a mean phonon of 64 meV the length √(ħ/2mω) is 12.8 Å. The polaron is bound by 49.1 meV, and its mass is 0.41.", "Holes, at the zone-boundary point k = (0, 0.5, 1): their bands are flat in some direction, so they have no mass, and the model doesn't apply.", "With so narrow a calculated gap, ε∞ and a light band's mass can be far off, and the polarons' values with them."]}, "run_times": {"this_property": ["r²SCAN DFPT Γ-point phonons, permittivity and Born charges with their ground state (4 atoms, 432 k-points, 576-point k-mesh for the field's response in a reduced basis): 3.5 min on 4 vCPUs (Intel Xeon).", "r²SCAN single point with band energies, 2 runs (4 atoms, 256 k-points): 2 s (bands at 56 k-points) and 3 s (bands at 98 k-points) on 4 vCPUs (Intel Xeon).", "Together these used 14 vCPU-minutes."]}}